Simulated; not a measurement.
{"formula": "Mg6SnO8", "space_group": "Fm-3m", "property": "point defect", "of": {"defect": "Mg on Sn's site"}, "method": {"name": "HSE06 supercell at one k-point, with the atoms held where r²SCAN left them after a search in PBEsol, and corrected for its size", "program": "VASP 6.6.1, with our DFT code for the band gap and the permittivities, and pydefect 0.10.1 for the correction", "known_error": "This sort of defect wasn't checked systematically, but donors' levels deeper than 0.1 eV were 0.3 eV from measured ones on average, and anion vacancies' 0.5 eV; it binds localised holes less deeply than our study in r²SCAN, by up to 2 eV in the widest gaps."}, "notes": ["Only the nearest neighbours are listed, so longer bonds may be left out.", "The remaining notes are on the crystal's structure and ground state.", "The gap in r²SCAN is typically 20 to 30% too narrow, by our tests."], "caution": "Some of these results are doubtful; see the notes after them.", "structure": {"cell": {"a": 8.537}, "sites": [["Mg", "24d", 0, 0.25, 0.25], ["Sn", "4a", 0, 0, 0], ["O", "8c", 0.25, 0.25, 0.25], ["O", "24e", 0.2391, 0, 0]], "relaxed_in": "r²SCAN", "starting_structure": "a guess, made by putting other elements into a known structure and scaling its cell"}, "values": {"host_band_gap_eV": 5.57, "stable_charges": [0, -1, -2], "further_charges_may_be_stable": true, "transition_levels": [{"charges": "0/-1", "above_valence_band_eV": null, "below_conduction_band_eV": null}, {"charges": "-1/-2", "above_valence_band_eV": 1.68, "below_conduction_band_eV": 3.9}]}, "ground_state": {"method": "r²SCAN", "program": "our DFT code", "energy_above_hull_meV_per_atom": 64, "magnetic_order": "none"}, "notes_on_the_results": {"notes": ["The perfect crystal gains by a distortion that a defect or a carrier set off in another calculation, so it is probably unstable at 0 K, and these numbers are for the undistorted form.", "Charges from +2 to −2 were calculated, in a supercell of 90 atoms whose images lie 10.5 Å apart. There, at one mean-value k-point, away from Γ, VASP relaxed 16 defect structures with PBEsol, and then, with r²SCAN, the best at each charge that the defect held. A relaxation stops, often at its first step in the second functional, once it is predicted to gain under 4 meV more in the first or 8 meV in the second, and that gain is counted. One that runs out of steps may have up to 50 meV left. The size correction (after Kumagai and Oba) uses a static permittivity of 9.7.", "VASP then ran HSE06 on two of the defect's structures and on the perfect cell, with the atoms held. Those are the states that were stable in r²SCAN or might become so, and the hybrid hasn't tested any other charge. The valence-band top is the perfect cell's highest level, moved by r²SCAN's step from its k-point to the true top, and the gap of 5.6 eV is HSE06's by our DFT code. These values leave out spin–orbit coupling, which hardly changes the ground state's gap.", "As the Fermi level rises through the gap, the defect's charge goes from 0 to −1, then −2. (0/−1) isn't settled: at a charge of 0, a further hole may well be held like the one before it, but this method can't show by how much. (−1/−2) lies 1.68 eV above the valence-band top and 3.90 eV below the conduction-band bottom. It isn't known whether the defect can turn positive.", "Counting from the valence-band top, the study from r²SCAN's energies, in the same gap, has (0/−1) not settled; (−1/−2) at 2.59 eV. That study's energy at a charge of −1 isn't plain r²SCAN's, whose self-interaction tends to spread a carrier. The trapped hole's energy is taken from its orbital, as calculated in the same structure without that carrier.", "At a charge of −2, it has 6 O at 2.04 Å, where Sn had 6 O at 2.04 Å. At a charge of −1, with one unpaired electron and 75% of the atoms' spin on one O, it has 6 O at 1.97 to 2.21 Å, where Sn had 6 O at 2.04 Å.", "With self-interaction taken out, the study in r²SCAN traps a hole 2.59 eV from the valence-band top, at a charge of −1. Methods can differ by half an eV or more on such a carrier, even on one structure.", "HSE06 often makes so wide a gap too narrow, by a few tenths of an eV or, in the widest, by over 2 eV, so levels may lie further from one edge or both than is given, and one just inside the true gap may be missed."]}, "run_times": {"this_property": ["Our DFT code, HSE06 single point with band energies (15 atoms, 3×3×3 k-mesh, bands at 1 k-point): 12 s on 16 vCPUs (AMD EPYC).", "Our DFT code, r²SCAN single point with band energies (15 atoms, 5×5×5 k-mesh, bands at 4 k-points): 4 s on 4 vCPUs (AMD EPYC).", "Our DFT code, r²SCAN DFPT Γ-point phonons, permittivity and Born charges with their ground state (15 atoms, 4×4×4 k-mesh, further k-points of its own for the field's response): 16 s on 16 vCPUs (AMD EPYC).", "pydefect, finite-size charge corrections, 25 runs: 2 to 3 s each on 4 vCPUs (AMD EPYC), summing to 60 s.", "Its runs, timed or not, include those on the perfect crystal, and the semilocal search for the defect's structures."]}}